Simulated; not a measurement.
{"formula": "CaYAl", "space_group": "P6_3/mmc", "property": "electric field gradients and quadrupole couplings", "method": {"name": "r²SCAN", "program": "dft", "known_error": "In our tests on 74 crystals, 83 quadrupole couplings of various elements lay typically 10% from the measured ones, and within 25% four times in five, though small ones can be far off."}, "notes": ["The gradients are for atoms at rest. Vzz is the tensor's principal value of largest size. A coupling is the size of eQVzz/h, for the isotope's tabulated quadrupole moment Q (Stone, IAEA, INDC(NDS)-0833, 2021)."], "caution": "Some of these results are doubtful; see the notes after them.", "structure": {"cell": {"a": 5.308, "c": 6.759}, "sites": [["Ca", "2a", 0, 0, 0], ["Y", "2c", "1/3", "2/3", 0.25], ["Al", "2d", "1/3", "2/3", 0.75]], "relaxed_in": "r²SCAN", "starting_structure": "a calculated one from the Alexandria database"}, "values": {"sites": {"Ca": {"Vzz_1e21_V_per_m2": 0.32, "asymmetry": 0.0, "isotope": "43Ca", "quadrupole_coupling_size_MHz": 0.313, "highest_NQR_line_MHz": 0.067}, "Y": {"Vzz_1e21_V_per_m2": -1.62, "asymmetry": 0.0}, "Al": {"Vzz_1e21_V_per_m2": 0.66, "asymmetry": 0.0, "Vzz_axis": "along c (towards a neighbouring Y)", "isotope": "27Al", "quadrupole_coupling_size_MHz": 2.35, "highest_NQR_line_MHz": 0.705}}}, "ground_state": {"method": "r²SCAN", "program": "dft", "energy_above_hull_meV_per_atom": 36, "magnetic_order": "none"}, "notes_on_the_results": {"notes": ["By Löwdin's projections, Al's p orbital along the axis of Vzz holds 0.90 electrons, and the two across it 0.94 each on average. These counts move charge from anions to cations, so they compare only between sites with like neighbours, and to about 0.03 electron. In our tests an imbalance of under 0.2 electron followed the gradient poorly.", "At Ca and Y, a coarser mesh of k-points may change the gradient by up to a quarter, or by 0.04 × 10²¹ V/m² where it is small."]}, "run_times": {"this_property": ["r²SCAN single point with electric field gradients (6 atoms, 3,072 k-points): 6 s on 16 vCPUs (AMD EPYC).", "r²SCAN single point with electric field gradients (6 atoms, 1,440 k-points): 9 s on 4 vCPUs (AMD EPYC).", "r²SCAN single point (6 atoms, 800 k-points): 6 s on 4 vCPUs (AMD EPYC).", "Together these used 2.6 vCPU-minutes."]}}